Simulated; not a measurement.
{"formula": "BaCu2F8", "space_group": "I-4", "property": "electric field gradients and quadrupole couplings", "method": {"name": "r²SCAN", "program": "dft", "known_error": "In our tests on 74 crystals, 83 quadrupole couplings of various elements lay typically 10% from the measured ones, and within 25% four times in five, though small ones can be far off."}, "notes": ["The gradients are for atoms at rest. Vzz is the tensor's principal value of largest size. A coupling is the size of eQVzz/h, for the isotope's tabulated quadrupole moment Q (Stone, IAEA, INDC(NDS)-0833, 2021). A site's number counts its element's sites in the structure's order.", "The remaining notes are on the crystal's structure and ground state.", "In our tests on oxides and fluorides of Cu or Ag that is beyond divalent, the gap in r²SCAN was typically 45 to 65% narrower than HSE06's, which may itself be too wide."], "caution": "The crystal's structure or ground state is in some doubt; see the notes after the results.", "values": {"sites": {"Ba1": {"Vzz_1e21_V_per_m2": -8.28, "asymmetry": 0.0, "isotope": "137Ba", "quadrupole_coupling_size_MHz": 47.2, "highest_NQR_line_MHz": 23.6}, "Ba2": {"Vzz_1e21_V_per_m2": -3.82, "asymmetry": 0.0, "isotope": "137Ba", "quadrupole_coupling_size_MHz": 21.8, "highest_NQR_line_MHz": 10.9}, "Cu": {"Vzz_1e21_V_per_m2": -22.1, "asymmetry": 0.03, "Vzz_axis": "at 87° to its shortest bond (to F)", "isotope": "63Cu", "quadrupole_coupling_size_MHz": 118, "highest_NQR_line_MHz": 58.8}, "F1": {"Vzz_1e21_V_per_m2": 21.5, "asymmetry": 0.17}, "F2": {"Vzz_1e21_V_per_m2": 19.2, "asymmetry": 0.05}, "F3": {"Vzz_1e21_V_per_m2": 21.9, "asymmetry": 0.13}, "F4": {"Vzz_1e21_V_per_m2": 20.0, "asymmetry": 0.06}}}, "structure": {"cell": {"a": 9.422, "c": 7.139}, "sites": [["Ba", "2a", 0, 0, 0], ["Ba", "2c", 0, 0.5, 0.25], ["Cu", "8g", 0.1611, 0.2127, 0.6198], ["F", "8g", 0.0139, 0.8211, 0.689], ["F", "8g", 0.0497, 0.7904, 0.2799], ["F", "8g", 0.1199, 0.6154, 0.9611], ["F", "8g", 0.1632, 0.2608, 0.0441]], "relaxed_in": "r²SCAN", "starting_structure": "a guess, made by putting other elements into another crystal's structure, and relaxing or resizing it with learned potentials"}, "ground_state": {"method": "r²SCAN", "program": "dft", "energy_above_hull_meV_per_atom": 63, "magnetic_order": "none"}, "notes_on_the_results": {"notes": ["Among the atoms of Cu, Vzz lies along 4 different directions.", "By Löwdin's projections, Cu's d orbitals hold 8.96 electrons, and dxy + dx²−y² − (dxz + dyz)/2 − dz² is −0.89, with z along the axis of Vzz. These counts move charge from anions to cations, so they compare only between sites with like neighbours, and to about 0.03 electron. A positive imbalance makes Vzz more positive, but uneven p orbitals, which aren't counted, often outweigh it.", "The remaining notes are on the crystal's structure and ground state.", "Learned potentials relaxed some other structures of this formula and put them higher, and DFT didn't calculate them, so one may still be lower."]}, "run_times": {"this_property": ["r²SCAN single point with electric field gradients (22 atoms, 160 k-points): 11 s on 16 vCPUs (AMD EPYC).", "r²SCAN single point (22 atoms, 160 k-points): 21 s on 16 vCPUs (AMD EPYC).", "Together these used 8.5 vCPU-minutes."]}}